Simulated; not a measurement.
{"series": "Ions by the loss of OH from M(OH), in the gas", "what_changes": "the central atom, M", "about": "These values are gathered from the members' own records, and the series may have further members that aren't given here. A pair of members is compared in the methods that have both. The methods disagree on it if two put it in opposite orders, each by more than any stated margin, and it's otherwise too close to tell if one is within that margin. Signs are counted likewise. A percentage is null where the mean size is within the margin. Agreement between methods doesn't show that they're right.", "quantities": [{"quantity": "the threshold at 0 K of dissociative attachment, with the electron on what is lost, in eV", "methods_and_checks": ["A threshold is the least energy that an electron has to bring for the parts at rest, with no barrier or resonance calculated, and a negative one means that the step gives out energy. Single points in PySCF, in a triple-zeta basis with diffuse functions (quadruple zeta for CCSD(T)), on ωB97X-D3(BJ) structures, with a shared spin–orbit shift and, unless the value is vertical, zero-point energy. A member may never have been made. Each ion has the lowest form that any start reached. Other isomers weren't searched for, and may lie lower. Thresholds of attachment aren't checked against measurements."], "members": [{"member": "e⁻ + Li(OH) → Li + OH⁻", "ωB97M-V": 2.68, "PBE0-D3(BJ)": 2.52, "r²SCAN-D4": 2.55, "B2GP-PLYP-D3(BJ)": 2.59, "CCSD(T)": 2.65}, {"member": "e⁻ + Be(OH) → Be + OH⁻", "ωB97M-V": 2.75, "PBE0-D3(BJ)": 3.09, "r²SCAN-D4": 3.21, "B2GP-PLYP-D3(BJ)": 2.92, "CCSD(T)": 2.72}, {"member": "e⁻ + Mg(OH) → Mg + OH⁻", "ωB97M-V": 1.14, "PBE0-D3(BJ)": 1.43, "r²SCAN-D4": 1.63, "B2GP-PLYP-D3(BJ)": 1.36, "CCSD(T)": 1.33}, {"member": "e⁻ + Ca(OH) → Ca + OH⁻", "ωB97M-V": 2.21, "PBE0-D3(BJ)": 2.51, "r²SCAN-D4": 2.77, "B2GP-PLYP-D3(BJ)": 2.25, "CCSD(T)": 2.28}, {"member": "e⁻ + Sr(OH) → Sr + OH⁻", "ωB97M-V": 2.23, "PBE0-D3(BJ)": 2.5, "r²SCAN-D4": 2.71, "B2GP-PLYP-D3(BJ)": 2.32, "CCSD(T)": 2.25}, {"member": "e⁻ + Ba(OH) → Ba + OH⁻", "ωB97M-V": 2.69, "PBE0-D3(BJ)": 2.96, "r²SCAN-D4": 3.18, "B2GP-PLYP-D3(BJ)": 2.72, "CCSD(T)": 2.66}, {"member": "e⁻ + Sc(OH) → Sc + OH⁻", "note": "In ωB97M-V, Sc(OH) is a mixture of spins (⟨S²⟩ is 0.17, against 0.00 for a pure singlet), and no energy is corrected for that.", "ωB97M-V": 3.13, "PBE0-D3(BJ)": 3.29, "r²SCAN-D4": 3.51, "B2GP-PLYP-D3(BJ)": 3.16, "CCSD(T)": 3.33}, {"member": "e⁻ + Y(OH) → Y + OH⁻", "note": "One determinant may give only part of the spin–orbit lowering of the free Y, so thresholds that produce it may be too high.", "ωB97M-V": 3.87, "PBE0-D3(BJ)": 3.85, "r²SCAN-D4": 3.67, "B2GP-PLYP-D3(BJ)": 3.94, "CCSD(T)": 3.96}, {"member": "e⁻ + La(OH) → La + OH⁻", "note": "In the reference determinant of CCSD(T), La is a mixture of spins (⟨S²⟩ is 1.19, against 0.75 for a pure doublet), which makes CCSD(T) and B2GP-PLYP-D3(BJ) less sure. One determinant may give only part of the spin–orbit lowering of the free La, so thresholds that produce it may be too high.", "ωB97M-V": 3.69, "PBE0-D3(BJ)": 3.63, "r²SCAN-D4": 3.58, "B2GP-PLYP-D3(BJ)": 3.67, "CCSD(T)": 3.66}, {"member": "e⁻ + Lu(OH) → Lu + OH⁻", "note": "One determinant may give only part of the spin–orbit lowering of the free Lu, so thresholds that produce it may be too high.", "ωB97M-V": 4.3, "PBE0-D3(BJ)": 4.26, "r²SCAN-D4": 4.2, "B2GP-PLYP-D3(BJ)": 4.37, "CCSD(T)": 4.28}, {"member": "e⁻ + Ti(OH) → Ti + OH⁻", "note": "The methods disagree on the spin of Ti: the quintet is lower in r²SCAN-D4, by up to 0.37 eV. The relaxed Ti is taken as the triplet in every method. The doublet of Ti(OH) lies too close to its quartet to be sure of its spin.", "ωB97M-V": 2.66, "PBE0-D3(BJ)": 3.12, "r²SCAN-D4": 3.53, "B2GP-PLYP-D3(BJ)": 2.62, "CCSD(T)": 2.59}, {"member": "e⁻ + Zr(OH) → Zr + OH⁻", "note": "In the reference determinant of B2GP-PLYP-D3(BJ), Zr(OH) is a mixture of spins (⟨S²⟩ is 0.98, against 0.75 for a pure doublet), which makes B2GP-PLYP-D3(BJ) less sure. One determinant may give only part of the spin–orbit lowering of the free Zr, so thresholds that produce it may be too high.", "ωB97M-V": 3.48, "PBE0-D3(BJ)": 3.57, "r²SCAN-D4": 3.57, "B2GP-PLYP-D3(BJ)": 3.43, "CCSD(T)": 3.52}, {"member": "e⁻ + Hf(OH) → Hf + OH⁻", "note": "One determinant may give only part of the spin–orbit lowering of the free Hf, so thresholds that produce it may be too high.", "ωB97M-V": 3.93, "PBE0-D3(BJ)": 3.98, "r²SCAN-D4": 4.01, "B2GP-PLYP-D3(BJ)": 3.94, "CCSD(T)": 3.96}, {"member": "e⁻ + V(OH) → V + OH⁻", "note": "The methods disagree on the spin of V: the sextet is lower in PBE0-D3(BJ) and r²SCAN-D4, by up to 0.53 eV. The relaxed V is taken as the quartet in every method.", "ωB97M-V": 2.59, "PBE0-D3(BJ)": 3.14, "r²SCAN-D4": 3.34, "B2GP-PLYP-D3(BJ)": 2.51, "CCSD(T)": 2.58}, {"member": "e⁻ + Nb(OH) → Nb + OH⁻", "ωB97M-V": 3.0, "PBE0-D3(BJ)": 3.01, "r²SCAN-D4": 3.03, "B2GP-PLYP-D3(BJ)": 3.04, "CCSD(T)": 3.01}, {"member": "e⁻ + Ta(OH) → Ta + OH⁻", "note": "The spin–orbit shift, which is only rough for a transition metal's ions, is 0.30 eV for this value. In the reference determinant of CCSD(T), Ta(OH) is a mixture of spins (⟨S²⟩ is 2.20, against 2.00 for a pure triplet), which makes CCSD(T) and B2GP-PLYP-D3(BJ) less sure. Its own record has more doubts.", "ωB97M-V": 2.97, "PBE0-D3(BJ)": 3.13, "r²SCAN-D4": 3.15, "B2GP-PLYP-D3(BJ)": 2.95, "CCSD(T)": 3.01}, {"member": "e⁻ + Cr(OH) → Cr + OH⁻", "ωB97M-V": 1.94, "PBE0-D3(BJ)": 1.89, "r²SCAN-D4": 2.0, "B2GP-PLYP-D3(BJ)": 1.81, "CCSD(T)": 1.98}, {"member": "e⁻ + Mo(OH) → Mo + OH⁻", "ωB97M-V": 1.91, "PBE0-D3(BJ)": 1.89, "r²SCAN-D4": 1.93, "B2GP-PLYP-D3(BJ)": 1.91, "CCSD(T)": 1.8}, {"member": "e⁻ + W(OH) → W + OH⁻", "note": "The methods disagree on the spin of W(OH): the sextet is lower in PBE0-D3(BJ) and r²SCAN-D4, by up to 0.45 eV. The relaxed W(OH) is taken as the quartet in every method. The spin–orbit shift, which is only rough for a transition metal's ions, is 0.36 eV for this value. Its own record has more doubts.", "ωB97M-V": 2.95, "PBE0-D3(BJ)": 2.5, "r²SCAN-D4": 2.41, "B2GP-PLYP-D3(BJ)": 2.9, "CCSD(T)": 2.7}, {"member": "e⁻ + Mn(OH) → Mn + OH⁻", "ωB97M-V": 1.39, "PBE0-D3(BJ)": 1.86, "r²SCAN-D4": 2.19, "B2GP-PLYP-D3(BJ)": 1.47, "CCSD(T)": 1.57}, {"member": "e⁻ + Re(OH) → Re + OH⁻", "note": "The spin–orbit shift, which is only rough for a transition metal's ions, is 0.34 eV for this value.", "ωB97M-V": 1.83, "PBE0-D3(BJ)": 2.02, "r²SCAN-D4": 2.19, "B2GP-PLYP-D3(BJ)": 1.82, "CCSD(T)": 1.64}, {"member": "e⁻ + Fe(OH) → Fe + OH⁻", "note": "The methods disagree on the spin of Fe(OH): the quartet is lower in ωB97M-V, by up to 0.06 eV. The relaxed Fe(OH) is taken as the sextet in every method.", "ωB97M-V": 1.52, "PBE0-D3(BJ)": 1.93, "r²SCAN-D4": 2.13, "B2GP-PLYP-D3(BJ)": 1.59, "CCSD(T)": 1.69}, {"member": "e⁻ + Ru(OH) → Ru + OH⁻", "note": "One determinant may give only part of the spin–orbit lowering of the free Ru, so thresholds that produce it may be too high.", "ωB97M-V": 1.75, "PBE0-D3(BJ)": 1.61, "r²SCAN-D4": 1.74, "B2GP-PLYP-D3(BJ)": 1.52, "CCSD(T)": 1.48}, {"member": "e⁻ + Os(OH) → Os + OH⁻", "note": "The spin–orbit shift, which is only rough for a transition metal's ions, is 0.33 eV for this value.", "ωB97M-V": 1.86, "PBE0-D3(BJ)": 2.14, "r²SCAN-D4": 2.39, "B2GP-PLYP-D3(BJ)": 1.9, "CCSD(T)": 1.74}, {"member": "e⁻ + Co(OH) → Co + OH⁻", "note": "In ωB97M-V, Co(OH) is a mixture of spins (⟨S²⟩ is 2.29, against 2.00 for a pure triplet), and no energy is corrected for that.", "ωB97M-V": 2.05, "PBE0-D3(BJ)": 1.87, "r²SCAN-D4": 1.97, "B2GP-PLYP-D3(BJ)": 1.41, "CCSD(T)": 1.99}, {"member": "e⁻ + Rh(OH) → Rh + OH⁻", "note": "The doublet of Rh lies too close to its quartet to be sure of its spin. One determinant may give only part of the spin–orbit lowering of the free Rh, so thresholds that produce it may be too high.", "ωB97M-V": 1.51, "PBE0-D3(BJ)": 1.34, "r²SCAN-D4": 1.44, "B2GP-PLYP-D3(BJ)": 1.22, "CCSD(T)": 1.24}, {"member": "e⁻ + Ir(OH) → Ir + OH⁻", "ωB97M-V": 1.65, "PBE0-D3(BJ)": 1.64, "r²SCAN-D4": 1.88, "B2GP-PLYP-D3(BJ)": 1.57, "CCSD(T)": 1.58}, {"member": "e⁻ + Ni(OH) → Ni + OH⁻", "note": "The double hybrid lies 0.85 eV outside the other functionals' range for this value. Either side may be wrong, as where one determinant describes a species badly. In the reference determinant of CCSD(T), Ni(OH) is a mixture of spins (⟨S²⟩ is 1.36, against 0.75 for a pure doublet), which makes CCSD(T) and B2GP-PLYP-D3(BJ) less sure. Its own record has more doubts.", "ωB97M-V": 1.74, "PBE0-D3(BJ)": 1.66, "r²SCAN-D4": 1.81, "B2GP-PLYP-D3(BJ)": 0.81, "CCSD(T)": 1.67}, {"member": "e⁻ + Pd(OH) → Pd + OH⁻", "ωB97M-V": 0.47, "PBE0-D3(BJ)": 0.73, "r²SCAN-D4": 1.0, "B2GP-PLYP-D3(BJ)": 0.47, "CCSD(T)": 0.56}, {"member": "e⁻ + Pt(OH) → Pt + OH⁻", "note": "The singlet of Pt lies too close to its triplet to be sure of its spin.", "ωB97M-V": 1.22, "PBE0-D3(BJ)": 1.38, "r²SCAN-D4": 1.7, "B2GP-PLYP-D3(BJ)": 1.25, "CCSD(T)": 1.29}, {"member": "e⁻ + Cu(OH) → Cu + OH⁻", "ωB97M-V": 1.44, "PBE0-D3(BJ)": 1.34, "r²SCAN-D4": 1.54, "B2GP-PLYP-D3(BJ)": 1.38, "CCSD(T)": 1.47}, {"member": "e⁻ + Ag(OH) → Ag + OH⁻", "ωB97M-V": 0.74, "PBE0-D3(BJ)": 0.61, "r²SCAN-D4": 0.7, "B2GP-PLYP-D3(BJ)": 0.57, "CCSD(T)": 0.61}, {"member": "e⁻ + Au(OH) → Au + OH⁻", "ωB97M-V": 0.61, "PBE0-D3(BJ)": 0.67, "r²SCAN-D4": 0.87, "B2GP-PLYP-D3(BJ)": 0.57, "CCSD(T)": 0.6}, {"member": "e⁻ + Zn(OH) → Zn + OH⁻", "ωB97M-V": 0.04, "PBE0-D3(BJ)": 0.19, "r²SCAN-D4": 0.32, "B2GP-PLYP-D3(BJ)": 0.06, "CCSD(T)": 0.06}, {"member": "e⁻ + Cd(OH) → Cd + OH⁻", "ωB97M-V": -0.3, "PBE0-D3(BJ)": -0.22, "r²SCAN-D4": -0.11, "B2GP-PLYP-D3(BJ)": -0.42, "CCSD(T)": -0.47}, {"member": "e⁻ + B(OH) → B + OH⁻", "ωB97M-V": 5.14, "PBE0-D3(BJ)": 5.09, "r²SCAN-D4": 5.02, "B2GP-PLYP-D3(BJ)": 4.94, "CCSD(T)": 4.9}, {"member": "e⁻ + Al(OH) → Al + OH⁻", "ωB97M-V": 3.97, "PBE0-D3(BJ)": 3.82, "r²SCAN-D4": 3.84, "B2GP-PLYP-D3(BJ)": 3.84, "CCSD(T)": 3.84}, {"member": "e⁻ + Ga(OH) → Ga + OH⁻", "ωB97M-V": 2.95, "PBE0-D3(BJ)": 2.96, "r²SCAN-D4": 3.01, "B2GP-PLYP-D3(BJ)": 2.96, "CCSD(T)": 2.93}, {"member": "e⁻ + In(OH) → In + OH⁻", "ωB97M-V": 2.29, "PBE0-D3(BJ)": 2.3, "r²SCAN-D4": 2.35, "B2GP-PLYP-D3(BJ)": 2.3, "CCSD(T)": 2.27}, {"member": "e⁻ + C(OH) → C + OH⁻", "ωB97M-V": 3.88, "PBE0-D3(BJ)": 4.06, "r²SCAN-D4": 3.95, "B2GP-PLYP-D3(BJ)": 3.71, "CCSD(T)": 3.66}, {"member": "e⁻ + Si(OH) → Si + OH⁻", "ωB97M-V": 3.39, "PBE0-D3(BJ)": 3.37, "r²SCAN-D4": 3.36, "B2GP-PLYP-D3(BJ)": 3.28, "CCSD(T)": 3.24}, {"member": "e⁻ + Ge(OH) → Ge + OH⁻", "note": "One determinant may give only part of the spin–orbit lowering of the free Ge, so thresholds that produce it may be too high.", "ωB97M-V": 2.5, "PBE0-D3(BJ)": 2.56, "r²SCAN-D4": 2.61, "B2GP-PLYP-D3(BJ)": 2.49, "CCSD(T)": 2.43}, {"member": "e⁻ + Sn(OH) → Sn + OH⁻", "note": "One determinant may give only part of the spin–orbit lowering of the free Sn, so thresholds that produce it may be too high.", "ωB97M-V": 2.01, "PBE0-D3(BJ)": 2.05, "r²SCAN-D4": 2.11, "B2GP-PLYP-D3(BJ)": 1.99, "CCSD(T)": 1.94}, {"member": "e⁻ + Pb(OH) → Pb + OH⁻", "note": "One determinant may give only part of the spin–orbit lowering of the free Pb, so thresholds that produce it may be too high.", "ωB97M-V": 1.13, "PBE0-D3(BJ)": 1.19, "r²SCAN-D4": 1.23, "B2GP-PLYP-D3(BJ)": 1.13, "CCSD(T)": 1.08}, {"member": "e⁻ + N(OH) → N + OH⁻", "ωB97M-V": 1.44, "PBE0-D3(BJ)": 1.69, "r²SCAN-D4": 1.58, "B2GP-PLYP-D3(BJ)": 1.24, "CCSD(T)": 1.14}, {"member": "e⁻ + P(OH) → P + OH⁻", "ωB97M-V": 2.12, "PBE0-D3(BJ)": 2.18, "r²SCAN-D4": 2.15, "B2GP-PLYP-D3(BJ)": 1.96, "CCSD(T)": 1.85}, {"member": "e⁻ + As(OH) → As + OH⁻", "ωB97M-V": 1.53, "PBE0-D3(BJ)": 1.62, "r²SCAN-D4": 1.63, "B2GP-PLYP-D3(BJ)": 1.46, "CCSD(T)": 1.34}, {"member": "e⁻ + Sb(OH) → Sb + OH⁻", "ωB97M-V": 1.35, "PBE0-D3(BJ)": 1.42, "r²SCAN-D4": 1.43, "B2GP-PLYP-D3(BJ)": 1.29, "CCSD(T)": 1.19}, {"member": "e⁻ + Bi(OH) → Bi + OH⁻", "ωB97M-V": 1.06, "PBE0-D3(BJ)": 1.12, "r²SCAN-D4": 1.12, "B2GP-PLYP-D3(BJ)": 1.01, "CCSD(T)": 0.89}, {"member": "e⁻ + S(OH) → S + OH⁻", "ωB97M-V": 1.67, "PBE0-D3(BJ)": 1.73, "r²SCAN-D4": 1.7, "B2GP-PLYP-D3(BJ)": 1.45, "CCSD(T)": 1.42}, {"member": "e⁻ + Se(OH) → Se + OH⁻", "ωB97M-V": 1.11, "PBE0-D3(BJ)": 1.25, "r²SCAN-D4": 1.24, "B2GP-PLYP-D3(BJ)": 1.02, "CCSD(T)": 0.99}, {"member": "e⁻ + Te(OH) → Te + OH⁻", "ωB97M-V": 0.9, "PBE0-D3(BJ)": 1.01, "r²SCAN-D4": 0.99, "B2GP-PLYP-D3(BJ)": 0.84, "CCSD(T)": 0.82}], "agreement": {"margin": 0.05, "all methods": {"on_each_member's_sign": {"agree": 51, "disagree": 0, "too_close_to_tell": 1}, "on_each_pair's_order": {"agree": 1154, "disagree": 113, "too_close_to_tell": 59}}, "PBE0-D3(BJ) against ωB97M-V": {"on_each_member's_sign": {"agree": 51, "disagree": 0, "too_close_to_tell": 1}, "on_each_pair's_order": {"agree": 1212, "disagree": 45, "too_close_to_tell": 69}, "mean_difference": 0.0842, "mean_absolute_difference_as_percent_of_the_mean_size": 7.1, "mean_absolute_difference_in_changes_between_members_as_percent_of_their_mean_size": 16.3}, "r²SCAN-D4 against ωB97M-V": {"on_each_member's_sign": {"agree": 51, "disagree": 0, "too_close_to_tell": 1}, "on_each_pair's_order": {"agree": 1196, "disagree": 74, "too_close_to_tell": 56}, "mean_difference": 0.173, "mean_absolute_difference_as_percent_of_the_mean_size": 10.7, "mean_absolute_difference_in_changes_between_members_as_percent_of_their_mean_size": 23.5}, "B2GP-PLYP-D3(BJ) against ωB97M-V": {"on_each_member's_sign": {"agree": 51, "disagree": 0, "too_close_to_tell": 1}, "on_each_pair's_order": {"agree": 1234, "disagree": 33, "too_close_to_tell": 59}, "mean_difference": -0.0687, "mean_absolute_difference_as_percent_of_the_mean_size": 5.0, "mean_absolute_difference_in_changes_between_members_as_percent_of_their_mean_size": 12.5}, "CCSD(T) against ωB97M-V": {"on_each_member's_sign": {"agree": 51, "disagree": 0, "too_close_to_tell": 1}, "on_each_pair's_order": {"agree": 1249, "disagree": 20, "too_close_to_tell": 57}, "mean_difference": -0.0608, "mean_absolute_difference_as_percent_of_the_mean_size": 5.1, "mean_absolute_difference_in_changes_between_members_as_percent_of_their_mean_size": 11.2}}}, {"quantity": "the threshold at 0 K of dissociative ionisation, in eV", "methods_and_checks": ["A threshold is the least energy that an electron has to bring for the parts at rest, with no barrier or resonance calculated, and a negative one means that the step gives out energy. Single points in PySCF, in a triple-zeta basis with diffuse functions (quadruple zeta for CCSD(T)), on ωB97X-D3(BJ) structures, with a shared spin–orbit shift and, unless the value is vertical, zero-point energy. A member may never have been made. Each ion has the lowest form that any start reached. Other isomers weren't searched for, and may lie lower. The check that follows covers only the members that are marked as within it. On 16 measured thresholds of dissociative ionisation (of halomethanes, three hydrides and three carbonyls), ωB97M-V is off by a mean of 0.25 eV (2.1%), which passes the limit of 3% that was set beforehand, as do its trends."], "members": [{"member": "e⁻ + Li(OH) → Li⁺ + OH + 2 e⁻", "ωB97M-V": 9.74, "PBE0-D3(BJ)": 9.67, "r²SCAN-D4": 9.56, "B2GP-PLYP-D3(BJ)": 9.79, "CCSD(T)": 9.8}, {"member": "e⁻ + Be(OH) → Be⁺ + OH + 2 e⁻", "ωB97M-V": 13.48, "PBE0-D3(BJ)": 13.64, "r²SCAN-D4": 13.61, "B2GP-PLYP-D3(BJ)": 13.62, "CCSD(T)": 13.79}, {"member": "e⁻ + Mg(OH) → Mg⁺ + OH + 2 e⁻", "ωB97M-V": 10.54, "PBE0-D3(BJ)": 10.58, "r²SCAN-D4": 10.62, "B2GP-PLYP-D3(BJ)": 10.64, "CCSD(T)": 10.74}, {"member": "e⁻ + Ca(OH) → Ca⁺ + OH + 2 e⁻", "ωB97M-V": 10.06, "PBE0-D3(BJ)": 10.1, "r²SCAN-D4": 10.2, "B2GP-PLYP-D3(BJ)": 10.01, "CCSD(T)": 10.17}, {"member": "e⁻ + Sr(OH) → Sr⁺ + OH + 2 e⁻", "ωB97M-V": 9.69, "PBE0-D3(BJ)": 9.7, "r²SCAN-D4": 9.75, "B2GP-PLYP-D3(BJ)": 9.7, "CCSD(T)": 9.71}, {"member": "e⁻ + Ba(OH) → Ba⁺ + OH + 2 e⁻", "ωB97M-V": 9.64, "PBE0-D3(BJ)": 9.66, "r²SCAN-D4": 9.72, "B2GP-PLYP-D3(BJ)": 9.6, "CCSD(T)": 9.63}, {"member": "e⁻ + Sc(OH) → Sc⁺ + OH + 2 e⁻", "note": "ωB97M-V is 0.36 eV from CCSD(T) for this value, so the main value is unsure. In ωB97M-V, Sc(OH) is a mixture of spins (⟨S²⟩ is 0.17, against 0.00 for a pure singlet), and no energy is corrected for that. Its own record has more doubts.", "ωB97M-V": 11.31, "PBE0-D3(BJ)": 11.21, "r²SCAN-D4": 11.25, "B2GP-PLYP-D3(BJ)": 11.36, "CCSD(T)": 11.67}, {"member": "e⁻ + Y(OH) → Y⁺ + OH + 2 e⁻", "note": "The methods disagree on the spin of Y⁺: the triplet is lower in PBE0-D3(BJ) and r²SCAN-D4, by up to 0.10 eV. The relaxed Y⁺ is taken as the singlet in every method. In ωB97M-V, Y⁺ is a mixture of spins (⟨S²⟩ is 0.51, against 0.00 for a pure singlet), and no energy is corrected for that.", "ωB97M-V": 11.75, "PBE0-D3(BJ)": 11.68, "r²SCAN-D4": 11.44, "B2GP-PLYP-D3(BJ)": 11.8, "CCSD(T)": 11.86}, {"member": "e⁻ + La(OH) → La⁺ + OH + 2 e⁻", "note": "One determinant may give only part of the spin–orbit lowering of the free La⁺, so thresholds that produce it may be too high.", "ωB97M-V": 10.89, "PBE0-D3(BJ)": 10.71, "r²SCAN-D4": 10.73, "B2GP-PLYP-D3(BJ)": 10.99, "CCSD(T)": 11.11}, {"member": "e⁻ + Lu(OH) → Lu⁺ + OH + 2 e⁻", "ωB97M-V": 11.27, "PBE0-D3(BJ)": 11.39, "r²SCAN-D4": 11.7, "B2GP-PLYP-D3(BJ)": 11.26, "CCSD(T)": 11.27}, {"member": "e⁻ + Ti(OH) → Ti⁺ + OH + 2 e⁻", "note": "ωB97M-V is 0.48 eV from CCSD(T) for this value, so the main value is unsure. The doublet of Ti(OH) lies too close to its quartet to be sure of its spin.", "ωB97M-V": 10.97, "PBE0-D3(BJ)": 11.12, "r²SCAN-D4": 11.25, "B2GP-PLYP-D3(BJ)": 11.17, "CCSD(T)": 11.45}, {"member": "e⁻ + Zr(OH) → Zr⁺ + OH + 2 e⁻", "note": "In the reference determinant of B2GP-PLYP-D3(BJ), Zr(OH) is a mixture of spins (⟨S²⟩ is 0.98, against 0.75 for a pure doublet), which makes B2GP-PLYP-D3(BJ) less sure. One determinant may give only part of the spin–orbit lowering of the free Zr⁺, so thresholds that produce it may be too high.", "ωB97M-V": 11.74, "PBE0-D3(BJ)": 11.47, "r²SCAN-D4": 11.54, "B2GP-PLYP-D3(BJ)": 11.68, "CCSD(T)": 11.92}, {"member": "e⁻ + Hf(OH) → Hf⁺ + OH + 2 e⁻", "note": "In ωB97M-V, Hf⁺ is a mixture of spins (⟨S²⟩ is 0.91, against 0.75 for a pure doublet), and no energy is corrected for that. One determinant may give only part of the spin–orbit lowering of the free Hf⁺, so thresholds that produce it may be too high.", "ωB97M-V": 12.1, "PBE0-D3(BJ)": 12.13, "r²SCAN-D4": 12.17, "B2GP-PLYP-D3(BJ)": 12.17, "CCSD(T)": 12.17}, {"member": "e⁻ + V(OH) → V⁺ + OH + 2 e⁻", "ωB97M-V": 10.92, "PBE0-D3(BJ)": 11.08, "r²SCAN-D4": 11.34, "B2GP-PLYP-D3(BJ)": 10.93, "CCSD(T)": 11.22}, {"member": "e⁻ + Nb(OH) → Nb⁺ + OH + 2 e⁻", "note": "One determinant may give only part of the spin–orbit lowering of the free Nb⁺, so thresholds that produce it may be too high.", "ωB97M-V": 11.29, "PBE0-D3(BJ)": 11.46, "r²SCAN-D4": 11.72, "B2GP-PLYP-D3(BJ)": 11.44, "CCSD(T)": 11.55}, {"member": "e⁻ + Ta(OH) → Ta⁺ + OH + 2 e⁻", "note": "In the reference determinant of CCSD(T), Ta(OH) is a mixture of spins (⟨S²⟩ is 2.20, against 2.00 for a pure triplet), which makes CCSD(T) and B2GP-PLYP-D3(BJ) less sure. One determinant may give only part of the spin–orbit lowering of the free Ta⁺, so thresholds that produce it may be too high.", "ωB97M-V": 12.39, "PBE0-D3(BJ)": 12.1, "r²SCAN-D4": 12.01, "B2GP-PLYP-D3(BJ)": 12.3, "CCSD(T)": 12.43}, {"member": "e⁻ + Cr(OH) → Cr⁺ + OH + 2 e⁻", "ωB97M-V": 10.41, "PBE0-D3(BJ)": 10.53, "r²SCAN-D4": 10.98, "B2GP-PLYP-D3(BJ)": 10.31, "CCSD(T)": 10.54}, {"member": "e⁻ + Mo(OH) → Mo⁺ + OH + 2 e⁻", "ωB97M-V": 10.53, "PBE0-D3(BJ)": 10.67, "r²SCAN-D4": 11.01, "B2GP-PLYP-D3(BJ)": 10.62, "CCSD(T)": 10.66}, {"member": "e⁻ + W(OH) → W⁺ + OH + 2 e⁻", "note": "The methods disagree on the spin of W(OH): the sextet is lower in PBE0-D3(BJ) and r²SCAN-D4, by up to 0.45 eV. The relaxed W(OH) is taken as the quartet in every method.", "ωB97M-V": 12.23, "PBE0-D3(BJ)": 11.89, "r²SCAN-D4": 11.94, "B2GP-PLYP-D3(BJ)": 12.16, "CCSD(T)": 12.12}, {"member": "e⁻ + Mn(OH) → Mn⁺ + OH + 2 e⁻", "ωB97M-V": 10.66, "PBE0-D3(BJ)": 10.56, "r²SCAN-D4": 10.76, "B2GP-PLYP-D3(BJ)": 10.57, "CCSD(T)": 10.75}, {"member": "e⁻ + Re(OH) → Re⁺ + OH + 2 e⁻", "note": "ωB97M-V is 0.37 eV from CCSD(T) for this value, so the main value is unsure. The spin–orbit shift, which is only rough for a transition metal's ions, is 0.37 eV for this value.", "ωB97M-V": 11.5, "PBE0-D3(BJ)": 11.1, "r²SCAN-D4": 11.15, "B2GP-PLYP-D3(BJ)": 11.39, "CCSD(T)": 11.13}, {"member": "e⁻ + Fe(OH) → Fe⁺ + OH + 2 e⁻", "note": "The methods disagree on the spin of Fe(OH): the quartet is lower in ωB97M-V, by up to 0.06 eV. The relaxed Fe(OH) is taken as the sextet in every method. The methods disagree on the spin of Fe⁺: the quartet is lower in ωB97M-V, by up to 0.13 eV. The relaxed Fe⁺ is taken as the sextet in every method.", "ωB97M-V": 11.3, "PBE0-D3(BJ)": 11.17, "r²SCAN-D4": 11.48, "B2GP-PLYP-D3(BJ)": 11.13, "CCSD(T)": 11.34}, {"member": "e⁻ + Ru(OH) → Ru⁺ + OH + 2 e⁻", "note": "One determinant may give only part of the spin–orbit lowering of the free Ru⁺, so thresholds that produce it may be too high.", "ωB97M-V": 10.33, "PBE0-D3(BJ)": 10.5, "r²SCAN-D4": 10.86, "B2GP-PLYP-D3(BJ)": 10.41, "CCSD(T)": 10.47}, {"member": "e⁻ + Os(OH) → Os⁺ + OH + 2 e⁻", "note": "The spin–orbit shift, which is only rough for a transition metal's ions, is 0.35 eV for this value.", "ωB97M-V": 12.1, "PBE0-D3(BJ)": 11.9, "r²SCAN-D4": 12.23, "B2GP-PLYP-D3(BJ)": 12.03, "CCSD(T)": 11.85}, {"member": "e⁻ + Co(OH) → Co⁺ + OH + 2 e⁻", "note": "In ωB97M-V, Co(OH) is a mixture of spins (⟨S²⟩ is 2.29, against 2.00 for a pure triplet), and no energy is corrected for that.", "ωB97M-V": 11.01, "PBE0-D3(BJ)": 11.07, "r²SCAN-D4": 11.57, "B2GP-PLYP-D3(BJ)": 10.57, "CCSD(T)": 11.17}, {"member": "e⁻ + Rh(OH) → Rh⁺ + OH + 2 e⁻", "note": "One determinant may give only part of the spin–orbit lowering of the free Rh⁺, so thresholds that produce it may be too high.", "ωB97M-V": 10.33, "PBE0-D3(BJ)": 10.44, "r²SCAN-D4": 10.76, "B2GP-PLYP-D3(BJ)": 10.35, "CCSD(T)": 10.45}, {"member": "e⁻ + Ir(OH) → Ir⁺ + OH + 2 e⁻", "note": "The methods disagree on the spin of Ir⁺: the triplet is lower in ωB97M-V, by up to 0.13 eV. The relaxed Ir⁺ is taken as the quintet in every method.", "ωB97M-V": 12.22, "PBE0-D3(BJ)": 12.08, "r²SCAN-D4": 12.34, "B2GP-PLYP-D3(BJ)": 12.12, "CCSD(T)": 12.02}, {"member": "e⁻ + Ni(OH) → Ni⁺ + OH + 2 e⁻", "note": "The double hybrid lies 0.75 eV outside the other functionals' range for this value. Either side may be wrong, as where one determinant describes a species badly. In the reference determinant of CCSD(T), Ni(OH) is a mixture of spins (⟨S²⟩ is 1.36, against 0.75 for a pure doublet), which makes CCSD(T) and B2GP-PLYP-D3(BJ) less sure. Its own record has more doubts.", "ωB97M-V": 10.95, "PBE0-D3(BJ)": 11.06, "r²SCAN-D4": 11.7, "B2GP-PLYP-D3(BJ)": 10.19, "CCSD(T)": 11.04}, {"member": "e⁻ + Pd(OH) → Pd⁺ + OH + 2 e⁻", "ωB97M-V": 10.46, "PBE0-D3(BJ)": 10.59, "r²SCAN-D4": 10.93, "B2GP-PLYP-D3(BJ)": 10.52, "CCSD(T)": 10.57}, {"member": "e⁻ + Pt(OH) → Pt⁺ + OH + 2 e⁻", "ωB97M-V": 11.59, "PBE0-D3(BJ)": 11.95, "r²SCAN-D4": 12.5, "B2GP-PLYP-D3(BJ)": 11.91, "CCSD(T)": 11.93}, {"member": "e⁻ + Cu(OH) → Cu⁺ + OH + 2 e⁻", "ωB97M-V": 10.84, "PBE0-D3(BJ)": 10.91, "r²SCAN-D4": 11.43, "B2GP-PLYP-D3(BJ)": 10.95, "CCSD(T)": 10.99}, {"member": "e⁻ + Ag(OH) → Ag⁺ + OH + 2 e⁻", "ωB97M-V": 9.71, "PBE0-D3(BJ)": 9.82, "r²SCAN-D4": 10.11, "B2GP-PLYP-D3(BJ)": 9.86, "CCSD(T)": 9.94}, {"member": "e⁻ + Au(OH) → Au⁺ + OH + 2 e⁻", "ωB97M-V": 11.22, "PBE0-D3(BJ)": 11.52, "r²SCAN-D4": 12.08, "B2GP-PLYP-D3(BJ)": 11.54, "CCSD(T)": 11.53}, {"member": "e⁻ + Zn(OH) → Zn⁺ + OH + 2 e⁻", "ωB97M-V": 11.17, "PBE0-D3(BJ)": 11.07, "r²SCAN-D4": 11.35, "B2GP-PLYP-D3(BJ)": 11.09, "CCSD(T)": 11.22}, {"member": "e⁻ + Cd(OH) → Cd⁺ + OH + 2 e⁻", "ωB97M-V": 10.2, "PBE0-D3(BJ)": 10.13, "r²SCAN-D4": 10.35, "B2GP-PLYP-D3(BJ)": 10.17, "CCSD(T)": 10.27}, {"member": "e⁻ + B(OH) → B⁺ + OH + 2 e⁻", "ωB97M-V": 15.09, "PBE0-D3(BJ)": 15.31, "r²SCAN-D4": 15.4, "B2GP-PLYP-D3(BJ)": 15.14, "CCSD(T)": 14.91}, {"member": "e⁻ + Al(OH) → Al⁺ + OH + 2 e⁻", "ωB97M-V": 11.34, "PBE0-D3(BJ)": 11.48, "r²SCAN-D4": 11.61, "B2GP-PLYP-D3(BJ)": 11.46, "CCSD(T)": 11.59}, {"member": "e⁻ + Ga(OH) → Ga⁺ + OH + 2 e⁻", "ωB97M-V": 10.57, "PBE0-D3(BJ)": 10.58, "r²SCAN-D4": 10.78, "B2GP-PLYP-D3(BJ)": 10.65, "CCSD(T)": 10.68}, {"member": "e⁻ + In(OH) → In⁺ + OH + 2 e⁻", "ωB97M-V": 9.76, "PBE0-D3(BJ)": 9.7, "r²SCAN-D4": 9.88, "B2GP-PLYP-D3(BJ)": 9.77, "CCSD(T)": 9.8}, {"member": "e⁻ + C(OH) → C⁺ + OH + 2 e⁻", "ωB97M-V": 16.89, "PBE0-D3(BJ)": 17.15, "r²SCAN-D4": 17.22, "B2GP-PLYP-D3(BJ)": 16.77, "CCSD(T)": 16.64}, {"member": "e⁻ + Si(OH) → Si⁺ + OH + 2 e⁻", "ωB97M-V": 12.99, "PBE0-D3(BJ)": 13.15, "r²SCAN-D4": 13.27, "B2GP-PLYP-D3(BJ)": 13.02, "CCSD(T)": 13.14}, {"member": "e⁻ + Ge(OH) → Ge⁺ + OH + 2 e⁻", "ωB97M-V": 11.86, "PBE0-D3(BJ)": 11.97, "r²SCAN-D4": 12.18, "B2GP-PLYP-D3(BJ)": 11.95, "CCSD(T)": 12.0}, {"member": "e⁻ + Sn(OH) → Sn⁺ + OH + 2 e⁻", "ωB97M-V": 10.75, "PBE0-D3(BJ)": 10.79, "r²SCAN-D4": 10.97, "B2GP-PLYP-D3(BJ)": 10.79, "CCSD(T)": 10.85}, {"member": "e⁻ + Pb(OH) → Pb⁺ + OH + 2 e⁻", "ωB97M-V": 9.76, "PBE0-D3(BJ)": 9.79, "r²SCAN-D4": 9.95, "B2GP-PLYP-D3(BJ)": 9.81, "CCSD(T)": 9.85}, {"member": "e⁻ + N(OH) → N⁺ + OH + 2 e⁻", "ωB97M-V": 17.67, "PBE0-D3(BJ)": 17.96, "r²SCAN-D4": 17.99, "B2GP-PLYP-D3(BJ)": 17.48, "CCSD(T)": 17.42}, {"member": "e⁻ + P(OH) → P⁺ + OH + 2 e⁻", "ωB97M-V": 14.07, "PBE0-D3(BJ)": 14.28, "r²SCAN-D4": 14.38, "B2GP-PLYP-D3(BJ)": 14.05, "CCSD(T)": 14.12}, {"member": "e⁻ + As(OH) → As⁺ + OH + 2 e⁻", "note": "One determinant may give only part of the spin–orbit lowering of the free As⁺, so thresholds that produce it may be too high.", "ωB97M-V": 12.84, "PBE0-D3(BJ)": 13.02, "r²SCAN-D4": 13.22, "B2GP-PLYP-D3(BJ)": 12.88, "CCSD(T)": 12.92}, {"member": "e⁻ + Sb(OH) → Sb⁺ + OH + 2 e⁻", "note": "One determinant may give only part of the spin–orbit lowering of the free Sb⁺, so thresholds that produce it may be too high.", "ωB97M-V": 11.64, "PBE0-D3(BJ)": 11.73, "r²SCAN-D4": 11.91, "B2GP-PLYP-D3(BJ)": 11.64, "CCSD(T)": 11.68}, {"member": "e⁻ + Bi(OH) → Bi⁺ + OH + 2 e⁻", "note": "One determinant may give only part of the spin–orbit lowering of the free Bi⁺, so thresholds that produce it may be too high.", "ωB97M-V": 9.98, "PBE0-D3(BJ)": 10.06, "r²SCAN-D4": 10.21, "B2GP-PLYP-D3(BJ)": 9.98, "CCSD(T)": 9.98}, {"member": "e⁻ + S(OH) → S⁺ + OH + 2 e⁻", "ωB97M-V": 13.76, "PBE0-D3(BJ)": 13.71, "r²SCAN-D4": 13.68, "B2GP-PLYP-D3(BJ)": 13.45, "CCSD(T)": 13.45}, {"member": "e⁻ + Se(OH) → Se⁺ + OH + 2 e⁻", "ωB97M-V": 12.53, "PBE0-D3(BJ)": 12.55, "r²SCAN-D4": 12.63, "B2GP-PLYP-D3(BJ)": 12.39, "CCSD(T)": 12.36}, {"member": "e⁻ + Te(OH) → Te⁺ + OH + 2 e⁻", "ωB97M-V": 11.6, "PBE0-D3(BJ)": 11.58, "r²SCAN-D4": 11.63, "B2GP-PLYP-D3(BJ)": 11.47, "CCSD(T)": 11.46}], "agreement": {"margin": 0.05, "all methods": {"on_each_member's_sign": {"agree": 52, "disagree": 0}, "on_each_pair's_order": {"agree": 1135, "disagree": 132, "too_close_to_tell": 59}}, "PBE0-D3(BJ) against ωB97M-V": {"on_each_member's_sign": {"agree": 52, "disagree": 0}, "on_each_pair's_order": {"agree": 1232, "disagree": 19, "too_close_to_tell": 75}, "mean_difference": 0.0352, "mean_absolute_difference_as_percent_of_the_mean_size": 1.2, "mean_absolute_difference_in_changes_between_members_as_percent_of_their_mean_size": 10.8}, "r²SCAN-D4 against ωB97M-V": {"on_each_member's_sign": {"agree": 52, "disagree": 0}, "on_each_pair's_order": {"agree": 1179, "disagree": 85, "too_close_to_tell": 62}, "mean_difference": 0.219, "mean_absolute_difference_as_percent_of_the_mean_size": 2.6, "mean_absolute_difference_in_changes_between_members_as_percent_of_their_mean_size": 19.1}, "B2GP-PLYP-D3(BJ) against ωB97M-V": {"on_each_member's_sign": {"agree": 52, "disagree": 0}, "on_each_pair's_order": {"agree": 1239, "disagree": 31, "too_close_to_tell": 56}, "mean_difference": -0.0113, "mean_absolute_difference_as_percent_of_the_mean_size": 1.0, "mean_absolute_difference_in_changes_between_members_as_percent_of_their_mean_size": 10.0}, "CCSD(T) against ωB97M-V": {"on_each_member's_sign": {"agree": 52, "disagree": 0}, "on_each_pair's_order": {"agree": 1247, "disagree": 25, "too_close_to_tell": 54}, "mean_difference": 0.071, "mean_absolute_difference_as_percent_of_the_mean_size": 1.4, "mean_absolute_difference_in_changes_between_members_as_percent_of_their_mean_size": 11.7}}}, {"quantity": "the threshold at 0 K of dissociative attachment, with the electron on what remains, in eV", "methods_and_checks": ["A threshold is the least energy that an electron has to bring for the parts at rest, with no barrier or resonance calculated, and a negative one means that the step gives out energy. Single points in PySCF, in a triple-zeta basis with diffuse functions (quadruple zeta for CCSD(T)), on ωB97X-D3(BJ) structures, with a shared spin–orbit shift and, unless the value is vertical, zero-point energy. A member may never have been made. Each ion has the lowest form that any start reached. Other isomers weren't searched for, and may lie lower. Thresholds of attachment aren't checked against measurements."], "members": [{"member": "e⁻ + Li(OH) → Li⁻ + OH", "ωB97M-V": 3.92, "PBE0-D3(BJ)": 3.61, "r²SCAN-D4": 3.72, "B2GP-PLYP-D3(BJ)": 3.89, "CCSD(T)": 3.81}, {"member": "e⁻ + La(OH) → La⁻ + OH", "note": "One determinant may give only part of the spin–orbit lowering of the free La⁻, so thresholds that produce it may be too high.", "ωB97M-V": 5.18, "PBE0-D3(BJ)": 4.8, "r²SCAN-D4": 4.78, "B2GP-PLYP-D3(BJ)": 5.11, "CCSD(T)": 5.04}, {"member": "e⁻ + Ti(OH) → Ti⁻ + OH", "note": "The doublet of Ti(OH) lies too close to its quartet to be sure of its spin.", "ωB97M-V": 4.31, "PBE0-D3(BJ)": 4.31, "r²SCAN-D4": 4.31, "B2GP-PLYP-D3(BJ)": 4.47, "CCSD(T)": 4.46}, {"member": "e⁻ + Zr(OH) → Zr⁻ + OH", "note": "In the reference determinant of B2GP-PLYP-D3(BJ), Zr(OH) is a mixture of spins (⟨S²⟩ is 0.98, against 0.75 for a pure doublet), which makes B2GP-PLYP-D3(BJ) less sure. One determinant may give only part of the spin–orbit lowering of the free Zr⁻, so thresholds that produce it may be too high.", "ωB97M-V": 4.89, "PBE0-D3(BJ)": 4.54, "r²SCAN-D4": 4.51, "B2GP-PLYP-D3(BJ)": 4.97, "CCSD(T)": 4.98}, {"member": "e⁻ + V(OH) → V⁻ + OH", "ωB97M-V": 3.84, "PBE0-D3(BJ)": 3.92, "r²SCAN-D4": 4.05, "B2GP-PLYP-D3(BJ)": 3.92, "CCSD(T)": 3.99}, {"member": "e⁻ + Nb(OH) → Nb⁻ + OH", "note": "One determinant may give only part of the spin–orbit lowering of the free Nb⁻, so thresholds that produce it may be too high.", "ωB97M-V": 4.0, "PBE0-D3(BJ)": 4.09, "r²SCAN-D4": 4.18, "B2GP-PLYP-D3(BJ)": 4.1, "CCSD(T)": 3.93}, {"member": "e⁻ + Ta(OH) → Ta⁻ + OH", "note": "In the reference determinant of CCSD(T), Ta(OH) is a mixture of spins (⟨S²⟩ is 2.20, against 2.00 for a pure triplet), which makes CCSD(T) and B2GP-PLYP-D3(BJ) less sure. One determinant may give only part of the spin–orbit lowering of the free Ta⁻, so thresholds that produce it may be too high.", "ωB97M-V": 4.9, "PBE0-D3(BJ)": 4.56, "r²SCAN-D4": 4.54, "B2GP-PLYP-D3(BJ)": 4.9, "CCSD(T)": 4.81}, {"member": "e⁻ + Cr(OH) → Cr⁻ + OH", "ωB97M-V": 3.09, "PBE0-D3(BJ)": 3.15, "r²SCAN-D4": 3.29, "B2GP-PLYP-D3(BJ)": 3.08, "CCSD(T)": 3.13}, {"member": "e⁻ + Mo(OH) → Mo⁻ + OH", "ωB97M-V": 3.0, "PBE0-D3(BJ)": 3.12, "r²SCAN-D4": 3.21, "B2GP-PLYP-D3(BJ)": 3.08, "CCSD(T)": 2.88}, {"member": "e⁻ + W(OH) → W⁻ + OH", "note": "The methods disagree on the spin of W(OH): the sextet is lower in PBE0-D3(BJ) and r²SCAN-D4, by up to 0.45 eV. The relaxed W(OH) is taken as the quartet in every method. The spin–orbit shift, which is only rough for a transition metal's ions, is 0.34 eV for this value.", "ωB97M-V": 3.59, "PBE0-D3(BJ)": 3.32, "r²SCAN-D4": 3.33, "B2GP-PLYP-D3(BJ)": 3.63, "CCSD(T)": 3.38}, {"member": "e⁻ + Fe(OH) → Fe⁻ + OH", "note": "The methods disagree on the spin of Fe(OH): the quartet is lower in ωB97M-V, by up to 0.06 eV. The relaxed Fe(OH) is taken as the sextet in every method. ωB97M-V is 0.42 eV from CCSD(T) for this value, so the main value is unsure.", "ωB97M-V": 3.12, "PBE0-D3(BJ)": 3.27, "r²SCAN-D4": 3.28, "B2GP-PLYP-D3(BJ)": 3.27, "CCSD(T)": 3.54}, {"member": "e⁻ + Ru(OH) → Ru⁻ + OH", "note": "One determinant may give only part of the spin–orbit lowering of the free Ru⁻, so thresholds that produce it may be too high.", "ωB97M-V": 2.5, "PBE0-D3(BJ)": 2.42, "r²SCAN-D4": 2.51, "B2GP-PLYP-D3(BJ)": 2.4, "CCSD(T)": 2.23}, {"member": "e⁻ + Os(OH) → Os⁻ + OH", "ωB97M-V": 2.82, "PBE0-D3(BJ)": 2.69, "r²SCAN-D4": 2.83, "B2GP-PLYP-D3(BJ)": 2.74, "CCSD(T)": 2.6}, {"member": "e⁻ + Co(OH) → Co⁻ + OH", "note": "In ωB97M-V, Co(OH) is a mixture of spins (⟨S²⟩ is 2.29, against 2.00 for a pure triplet), and no energy is corrected for that.", "ωB97M-V": 2.76, "PBE0-D3(BJ)": 2.58, "r²SCAN-D4": 2.68, "B2GP-PLYP-D3(BJ)": 2.28, "CCSD(T)": 2.71}, {"member": "e⁻ + Rh(OH) → Rh⁻ + OH", "note": "One determinant may give only part of the spin–orbit lowering of the free Rh⁻, so thresholds that produce it may be too high.", "ωB97M-V": 2.21, "PBE0-D3(BJ)": 2.0, "r²SCAN-D4": 2.04, "B2GP-PLYP-D3(BJ)": 1.98, "CCSD(T)": 1.88}, {"member": "e⁻ + Ir(OH) → Ir⁻ + OH", "ωB97M-V": 1.96, "PBE0-D3(BJ)": 1.81, "r²SCAN-D4": 1.91, "B2GP-PLYP-D3(BJ)": 1.81, "CCSD(T)": 1.7}, {"member": "e⁻ + Ni(OH) → Ni⁻ + OH", "note": "The double hybrid lies 0.68 eV outside the other functionals' range for this value. Either side may be wrong, as where one determinant describes a species badly. In the reference determinant of CCSD(T), Ni(OH) is a mixture of spins (⟨S²⟩ is 1.36, against 0.75 for a pure doublet), which makes CCSD(T) and B2GP-PLYP-D3(BJ) less sure. Its own record has more doubts.", "ωB97M-V": 2.38, "PBE0-D3(BJ)": 2.23, "r²SCAN-D4": 2.44, "B2GP-PLYP-D3(BJ)": 1.55, "CCSD(T)": 2.27}, {"member": "e⁻ + Pd(OH) → Pd⁻ + OH", "ωB97M-V": 1.98, "PBE0-D3(BJ)": 1.73, "r²SCAN-D4": 1.83, "B2GP-PLYP-D3(BJ)": 1.75, "CCSD(T)": 1.79}, {"member": "e⁻ + Pt(OH) → Pt⁻ + OH", "ωB97M-V": 1.19, "PBE0-D3(BJ)": 1.06, "r²SCAN-D4": 1.23, "B2GP-PLYP-D3(BJ)": 1.01, "CCSD(T)": 0.95}, {"member": "e⁻ + Cu(OH) → Cu⁻ + OH", "ωB97M-V": 2.06, "PBE0-D3(BJ)": 1.83, "r²SCAN-D4": 1.91, "B2GP-PLYP-D3(BJ)": 2.05, "CCSD(T)": 2.01}, {"member": "e⁻ + Ag(OH) → Ag⁻ + OH", "ωB97M-V": 1.36, "PBE0-D3(BJ)": 1.07, "r²SCAN-D4": 1.1, "B2GP-PLYP-D3(BJ)": 1.16, "CCSD(T)": 1.11}, {"member": "e⁻ + Au(OH) → Au⁻ + OH", "note": "ωB97M-V is 0.35 eV from CCSD(T) for this value, so the main value is unsure.", "ωB97M-V": 0.45, "PBE0-D3(BJ)": 0.19, "r²SCAN-D4": 0.22, "B2GP-PLYP-D3(BJ)": 0.17, "CCSD(T)": 0.09}, {"member": "e⁻ + B(OH) → B⁻ + OH", "ωB97M-V": 6.52, "PBE0-D3(BJ)": 6.2, "r²SCAN-D4": 6.06, "B2GP-PLYP-D3(BJ)": 6.45, "CCSD(T)": 6.43}, {"member": "e⁻ + Al(OH) → Al⁻ + OH", "ωB97M-V": 5.36, "PBE0-D3(BJ)": 4.89, "r²SCAN-D4": 4.87, "B2GP-PLYP-D3(BJ)": 5.28, "CCSD(T)": 5.19}, {"member": "e⁻ + Ga(OH) → Ga⁻ + OH", "note": "One determinant may give only part of the spin–orbit lowering of the free Ga⁻, so thresholds that produce it may be too high.", "ωB97M-V": 4.48, "PBE0-D3(BJ)": 4.21, "r²SCAN-D4": 4.2, "B2GP-PLYP-D3(BJ)": 4.53, "CCSD(T)": 4.46}, {"member": "e⁻ + In(OH) → In⁻ + OH", "note": "One determinant may give only part of the spin–orbit lowering of the free In⁻, so thresholds that produce it may be too high.", "ωB97M-V": 3.76, "PBE0-D3(BJ)": 3.51, "r²SCAN-D4": 3.51, "B2GP-PLYP-D3(BJ)": 3.8, "CCSD(T)": 3.74}, {"member": "e⁻ + C(OH) → C⁻ + OH", "ωB97M-V": 4.26, "PBE0-D3(BJ)": 4.23, "r²SCAN-D4": 4.07, "B2GP-PLYP-D3(BJ)": 4.27, "CCSD(T)": 4.2}, {"member": "e⁻ + Si(OH) → Si⁻ + OH", "ωB97M-V": 3.82, "PBE0-D3(BJ)": 3.51, "r²SCAN-D4": 3.45, "B2GP-PLYP-D3(BJ)": 3.77, "CCSD(T)": 3.62}, {"member": "e⁻ + Ge(OH) → Ge⁻ + OH", "ωB97M-V": 3.05, "PBE0-D3(BJ)": 2.83, "r²SCAN-D4": 2.79, "B2GP-PLYP-D3(BJ)": 3.07, "CCSD(T)": 2.93}, {"member": "e⁻ + Sn(OH) → Sn⁻ + OH", "ωB97M-V": 2.6, "PBE0-D3(BJ)": 2.38, "r²SCAN-D4": 2.36, "B2GP-PLYP-D3(BJ)": 2.61, "CCSD(T)": 2.48}, {"member": "e⁻ + Pb(OH) → Pb⁻ + OH", "ωB97M-V": 2.41, "PBE0-D3(BJ)": 2.22, "r²SCAN-D4": 2.18, "B2GP-PLYP-D3(BJ)": 2.43, "CCSD(T)": 2.32}, {"member": "e⁻ + P(OH) → P⁻ + OH", "ωB97M-V": 3.04, "PBE0-D3(BJ)": 2.99, "r²SCAN-D4": 3.0, "B2GP-PLYP-D3(BJ)": 3.04, "CCSD(T)": 2.95}, {"member": "e⁻ + As(OH) → As⁻ + OH", "ωB97M-V": 2.44, "PBE0-D3(BJ)": 2.41, "r²SCAN-D4": 2.4, "B2GP-PLYP-D3(BJ)": 2.48, "CCSD(T)": 2.41}, {"member": "e⁻ + Sb(OH) → Sb⁻ + OH", "ωB97M-V": 1.99, "PBE0-D3(BJ)": 1.94, "r²SCAN-D4": 1.96, "B2GP-PLYP-D3(BJ)": 2.06, "CCSD(T)": 1.99}, {"member": "e⁻ + Bi(OH) → Bi⁻ + OH", "ωB97M-V": 1.62, "PBE0-D3(BJ)": 1.59, "r²SCAN-D4": 1.62, "B2GP-PLYP-D3(BJ)": 1.71, "CCSD(T)": 1.64}, {"member": "e⁻ + S(OH) → S⁻ + OH", "ωB97M-V": 1.25, "PBE0-D3(BJ)": 1.24, "r²SCAN-D4": 1.18, "B2GP-PLYP-D3(BJ)": 1.18, "CCSD(T)": 1.17}, {"member": "e⁻ + Se(OH) → Se⁻ + OH", "ωB97M-V": 0.83, "PBE0-D3(BJ)": 0.83, "r²SCAN-D4": 0.8, "B2GP-PLYP-D3(BJ)": 0.83, "CCSD(T)": 0.82}, {"member": "e⁻ + Te(OH) → Te⁻ + OH", "ωB97M-V": 0.7, "PBE0-D3(BJ)": 0.68, "r²SCAN-D4": 0.67, "B2GP-PLYP-D3(BJ)": 0.74, "CCSD(T)": 0.73}], "agreement": {"margin": 0.05, "all methods": {"on_each_member's_sign": {"agree": 38, "disagree": 0}, "on_each_pair's_order": {"agree": 651, "disagree": 29, "too_close_to_tell": 23}}, "PBE0-D3(BJ) against ωB97M-V": {"on_each_member's_sign": {"agree": 38, "disagree": 0}, "on_each_pair's_order": {"agree": 676, "disagree": 4, "too_close_to_tell": 23}, "mean_difference": -0.149, "mean_absolute_difference_as_percent_of_the_mean_size": 5.9, "mean_absolute_difference_in_changes_between_members_as_percent_of_their_mean_size": 11.1}, "r²SCAN-D4 against ωB97M-V": {"on_each_member's_sign": {"agree": 38, "disagree": 0}, "on_each_pair's_order": {"agree": 671, "disagree": 8, "too_close_to_tell": 24}, "mean_difference": -0.122, "mean_absolute_difference_as_percent_of_the_mean_size": 6.0, "mean_absolute_difference_in_changes_between_members_as_percent_of_their_mean_size": 13.5}, "B2GP-PLYP-D3(BJ) against ωB97M-V": {"on_each_member's_sign": {"agree": 38, "disagree": 0}, "on_each_pair's_order": {"agree": 669, "disagree": 13, "too_close_to_tell": 21}, "mean_difference": -0.0545, "mean_absolute_difference_as_percent_of_the_mean_size": 3.7, "mean_absolute_difference_in_changes_between_members_as_percent_of_their_mean_size": 10.7}, "CCSD(T) against ωB97M-V": {"on_each_member's_sign": {"agree": 38, "disagree": 0}, "on_each_pair's_order": {"agree": 676, "disagree": 10, "too_close_to_tell": 17}, "mean_difference": -0.0861, "mean_absolute_difference_as_percent_of_the_mean_size": 4.5, "mean_absolute_difference_in_changes_between_members_as_percent_of_their_mean_size": 9.8}}}]}